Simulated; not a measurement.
{"formula": "Zr2RuSi2", "space_group": "C2/m", "property": "electric field gradients and quadrupole couplings", "method": {"name": "r²SCAN", "program": "dft", "known_error": "In our tests on 74 crystals, 83 quadrupole couplings of various elements lay typically 10% from the measured ones, and within 25% four times in five, though small ones can be far off."}, "notes": ["The gradients are for atoms at rest. Vzz is the tensor's principal value of largest size. A coupling is the size of eQVzz/h, for the isotope's tabulated quadrupole moment Q (Stone, IAEA, INDC(NDS)-0833, 2021). A site's number counts its element's sites in the structure's order."], "caution": "Some of these results are doubtful; see the notes after them.", "values": {"sites": {"Zr1": {"Vzz_1e21_V_per_m2": -4.32, "asymmetry": 0.65, "isotope": "91Zr", "quadrupole_coupling_size_MHz": 18.4, "highest_NQR_line_MHz": 5.15}, "Zr2": {"Vzz_1e21_V_per_m2": -5.09, "asymmetry": 0.56, "isotope": "91Zr", "quadrupole_coupling_size_MHz": 21.6, "highest_NQR_line_MHz": 6.16}, "Ru": {"Vzz_1e21_V_per_m2": 4.41, "asymmetry": 0.03, "Vzz_axis": "at 85° to its shortest bond (to Si)", "isotope": "101Ru", "quadrupole_coupling_size_MHz": 49.1, "highest_NQR_line_MHz": 14.7}, "Si1": {"Vzz_1e21_V_per_m2": -2.42, "asymmetry": 0.75}, "Si2": {"Vzz_1e21_V_per_m2": 2.49, "asymmetry": 0.05}}}, "structure": {"cell": {"a": 10.059, "b": 4.011, "c": 9.551, "beta": 118.36}, "sites": [["Zr", "4i", 0.0049, 0, 0.1787], ["Zr", "4i", 0.1849, 0, 0.5997], ["Ru", "4i", 0.2763, 0, 0.1265], ["Si", "4i", 0.3585, 0, 0.9282], ["Si", "4i", 0.4845, 0, 0.6215]], "relaxed_in": "r²SCAN", "starting_structure": "a calculated one from the Alexandria database"}, "ground_state": {"method": "r²SCAN", "program": "dft", "energy_above_hull_meV_per_atom": 19, "magnetic_order": "none"}, "notes_on_the_results": {"notes": ["By Löwdin's projections, Ru's d orbitals hold 7.50 electrons, and dxy + dx²−y² − (dxz + dyz)/2 − dz² is +0.09, with z along the axis of Vzz. These counts move charge from anions to cations, so they compare only between sites with like neighbours, and to about 0.03 electron. A positive imbalance makes Vzz more positive, but uneven p orbitals, which aren't counted, often outweigh it.", "At Zr1, Zr2, Si1 and Si2, a coarser mesh of k-points may change the gradient by up to a quarter, or by 0.04 × 10²¹ V/m² where it is small."]}, "run_times": {"this_property": ["r²SCAN single point with electric field gradients, 2 runs (10 atoms): 16 s (1,323 k-points) and 26 s (2,400 k-points) on 16 vCPUs (AMD EPYC).", "r²SCAN single point (10 atoms, 540 k-points): 8 s on 16 vCPUs (AMD EPYC).", "Together these used 13 vCPU-minutes."]}}